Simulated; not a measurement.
{"formula": "Ca2RhB", "space_group": "R3m", "property": "relaxed structure and formation energy", "method": {"name": "r²SCAN+rVV10", "program": "dft", "known_error": "On layered crystals in our tests, it missed measured formation enthalpies by 0.08 eV per atom and volumes by 1.9% on average. Its competing phases and elements may have used any of our builds. Put on one zero, their energies agreed within 0.13 meV per atom in nine of ten, but about one magnetic run in fifty ended in another state."}, "notes": ["A learned potential took the relaxation's first steps, and DFT finished it. No distortion of lower symmetry was looked for, except any that an order of spins or orbitals brings, so the crystal may be unstable against one.", "The hull is built from a list of measured and predicted phases of these elements, in the same method. Most of those were relaxed by a learned potential and then loosely by DFT, which in a few left the potential's cell as it was.", "In our tests the cohesive energies of 22 transition metals missed by 0.4 eV per atom on average, and a compound carries its elements' errors in proportion.", "The states at the Fermi level are averaged over about 0.1 eV.", "A label such as Ca1 counts that element's sites, in the structure's order.", "The formation energy is relative to fcc Ca, fcc Rh and α-rhombohedral B.", "Our list of phases has no other structure of this formula, so none was compared."], "caution": "Some of these results are doubtful; see the notes after them.", "values": {"formation_energy_eV_per_atom": -0.359, "energy_above_hull_meV_per_atom": 69, "cohesive_energy_eV_per_atom": 4.5, "band_gap_eV": 0.0, "states_at_fermi_level_per_eV_per_atom": 0.54, "unenhanced_sommerfeld_coefficient_mJ_per_K2_per_mol_of_atoms": 1.27, "density_g_per_cm3": 3.6, "volume_Å3_per_atom": 22.36, "magnetic_order": "none", "dimensions_of_bonding": 2, "is_polar": true, "nearest_neighbours_Å": {"Rh–B": 2.12, "Ca–B": 2.96, "Ca–Rh": 2.96}, "neighbours": {"Ca1": "3 Rh at 2.96 Å, 3 B at 2.97 Å and 6 Ca at 3.67 Å", "Ca2": "3 B at 2.96 Å, 3 Rh at 2.97 Å and 6 Ca at 3.67 Å", "Rh": "3 B at 2.12 Å and 6 Ca (3 at 2.96 and 3 at 2.97 Å) [RhB₃ trigonal plane]", "B": "3 Rh at 2.12 Å and 6 Ca (3 at 2.96 and 3 at 2.97 Å)"}, "shortest_distances_of_other_pairs_Å": {"Rh–Rh": 3.67}, "lowest_mixture_of_other_formulas": [{"formula": "Ca5Rh", "space_group": "Pnma", "share_of_atoms": 0.474, "formation_energy_eV_per_atom": -0.195, "structure_is_from": "the Materials Project"}, {"formula": "CaRh2B2", "space_group": "Fddd", "share_of_atoms": 0.428, "formation_energy_eV_per_atom": -0.674, "structure_is_from": "the Materials Project"}, {"formula": "CaB4", "space_group": "P4/mbm", "share_of_atoms": 0.099, "formation_energy_eV_per_atom": -0.472, "structure_is_from": "the Materials Project"}], "energy_above_that_mixture_meV_per_atom": 69}, "structure": {"cell": {"a": 3.674, "c": 22.962}, "sites": [["Ca", "3a", 0, 0, 0], ["Ca", "3a", 0, 0, 0.1805], ["Rh", "3a", 0, 0, 0.4234], ["B", "3a", 0, 0, 0.757]], "relaxed_in": "r²SCAN+rVV10", "before_relaxation": {"source": "a calculated one from the Alexandria database", "space_group": "R3m", "cell": {"a": 3.711, "c": 22.972}, "sites": [["Ca", "3a", 0, 0, 0], ["Ca", "3a", 0, 0, 0.1799], ["Rh", "3a", 0, 0, 0.4232], ["B", "3a", 0, 0, 0.7566]]}}, "notes_on_the_results": {"notes": ["The strongest bonds, judged by their lengths, form layers, and the shortest contact between those is Ca–Ca at 4.10 Å.", "No moments survive from a start with parallel spins.", "The Ca–Ca contact of 4.10 Å isn't counted as a bond, but is at most 5% longer than the bonds in Ca metal, so the crystal's bonding may well be three-dimensional after all."]}, "run_times": {"relaxation_and_ground_state": ["The learned potential PET-MAD, first guess at the structure, which DFT may not use (4 atoms): 12 s on 4 vCPUs (AMD EPYC).", "r²SCAN+rVV10 single point, 3 runs (4 atoms): from 15 s (432 k-points, light settings) to 24 s (432 k-points, spin-polarised, light settings) on 4 vCPUs (Intel Xeon), summing to 59 s.", "r²SCAN+rVV10 relaxation (4 atoms, 400 k-points, 6 steps): 30 s on 4 vCPUs (Intel Xeon).", "r²SCAN+rVV10 relaxation (4 atoms, 2,700 k-points, 6 steps): 19 s on 16 vCPUs (Intel Xeon).", "r²SCAN+rVV10 single point with band energies (4 atoms, 578 k-points, bands at 267 k-points): 38 s on 4 vCPUs (Intel Xeon).", "Together these used 14 vCPU-minutes."]}}